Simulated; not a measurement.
{"formula": "Sr6CaZr(BO3)6", "space_group": "R-3", "property": "point defect", "of": {"defect": "Li on Sr's site"}, "method": {"name": "HSE06 supercell at one k-point, with the atoms held where r²SCAN left them after a search in PBEsol, and corrected for its size", "program": "VASP 6.6.1, with our DFT code for the band gap and the permittivities, and pydefect 0.10.1 for the correction", "known_error": "Only two deep acceptors' levels were checked, which were 0.06 and 0.13 eV deeper than measured; it binds localised holes less deeply than our study in r²SCAN, by up to 2 eV in the widest gaps."}, "notes": ["Charges from +1 to −1 were calculated, in a supercell of 128 atoms whose images lie 12.3 Å apart. There, at one mean-value k-point, away from Γ, VASP relaxed eight defect structures with PBEsol, and then, with r²SCAN, the best at each charge that the defect held. A relaxation stops, often at its first step in the second functional, once it is predicted to gain under 4 meV more in the first or 8 meV in the second, and that gain is counted. One that runs out of steps may have up to 50 meV left. The size correction (after Kumagai and Oba) uses a static permittivity of 11.7 to 12.0 by axis.", "Only the nearest neighbours are listed, so longer bonds may be left out.", "The remaining notes are on the crystal's structure and ground state.", "The gap in r²SCAN is typically 20 to 30% too narrow, by our tests."], "caution": "Some of these results are doubtful; see the notes after them.", "structure": {"cell": {"a": 12.298, "c": 9.349}, "sites": [["Sr", "18f", 0.0365, 0.4664, 0.3133], ["Ca", "3a", 0, 0, 0], ["Zr", "3b", 0, 0, 0.5], ["B", "18f", 0.0598, 0.1968, 0.2371], ["O", "18f", 0.006, 0.264, 0.1906], ["O", "18f", 0.0353, 0.8673, 0.1531], ["O", "18f", 0.0449, 0.1601, 0.3819]], "relaxed_in": "r²SCAN", "starting_structure": "a calculated one from the Materials Cloud three-dimensional crystals database, as copied in the data set Massive Atomic Diversity"}, "values": {"host_band_gap_eV": 6.08, "stable_charges": [0, -1], "further_charges_may_be_stable": true, "transition_levels": [{"charges": "0/-1", "above_valence_band_eV": 0.85, "below_conduction_band_eV": 5.23}]}, "ground_state": {"method": "r²SCAN", "program": "our DFT code", "energy_above_hull_meV_per_atom": 0, "magnetic_order": "none"}, "notes_on_the_results": {"notes": ["VASP then ran HSE06 on two of the defect's structures and on the perfect cell, with the atoms held. Those are the states that were stable in r²SCAN or might become so, and the hybrid hasn't tested any other charge. The valence-band top is the perfect cell's highest level, moved by r²SCAN's step from its k-point to the true top, and the gap of 6.1 eV is HSE06's by our DFT code.", "As the Fermi level rises through the gap, the defect's charge goes from 0 to −1. (0/−1) lies 0.85 eV above the valence-band top and 5.23 eV below the conduction-band bottom. No positive state was found to be stable in the gap (but no starting structure put a second hole into the first one's distortion).", "Counting from the valence-band top, the study from r²SCAN's energies, in the same gap, has (0/−1) at 1.64 eV. That study's energy at a charge of 0 isn't plain r²SCAN's, whose self-interaction tends to spread a carrier. The trapped hole's energy is taken from its orbital, as calculated in the same structure without that carrier.", "At a charge of −1, it has 3 O at 1.92 to 1.98 Å and 1 B at 2.93 Å, where Sr had 9 O at 2.48 to 2.93 Å and 2 B at 2.96 to 3.00 Å (of which 1 B is now 3.98 Å away and 6 O are now 3.08 to 3.81 Å away), and lies 1.0 Å off the site. At a charge of 0, with one unpaired electron and 92% of the atoms' spin on two O, it has 3 O at 1.89 to 1.98 Å and 1 B at 2.91 Å, where Sr had 9 O at 2.48 to 2.93 Å and 2 B at 2.96 to 3.00 Å (of which 1 B is now 4.03 Å away and 6 O are now 3.21 to 3.83 Å away), and lies 1.0 Å off the site.", "With self-interaction taken out, the study in r²SCAN traps a hole 1.64 eV from the valence-band top, at a charge of 0. Methods can differ by half an eV or more on such a carrier, even on one structure.", "HSE06 often makes so wide a gap too narrow, by a few tenths of an eV or, in the widest, by over 2 eV, so levels may lie further from one edge or both than is given, and one just inside the true gap may be missed."]}, "run_times": {"this_property": ["Our DFT code, r²SCAN single point (32 atoms, 3×3×3 k-mesh): 9 s on 4 vCPUs (Intel Xeon 6975P-C).", "Our DFT code, HSE06 single point with band energies (32 atoms, 3×3×3 k-mesh, bands at 1 k-point): 1.8 min on 16 vCPUs (AMD EPYC).", "Our DFT code, r²SCAN single point with band energies (32 atoms, 54 k-points, bands at 4 k-points): 10 s on 16 vCPUs (AMD EPYC).", "Our DFT code, r²SCAN DFPT Γ-point phonons, permittivity and Born charges with their ground state (32 atoms, 3×3×3 k-mesh, further k-points of its own for the field's response): 59 s on 16 vCPUs (AMD EPYC).", "pydefect, finite-size charge corrections, 20 runs: 2 to 3 s each on 4 vCPUs, summing to 53 s.", "Its runs, timed or not, include those on the perfect crystal, and the semilocal search for the defect's structures."]}}